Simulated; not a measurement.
{"formula": "Rh8SnGe2", "space_group": "Immm", "property": "Mössbauer parameters", "of": {"nucleus": "119Sn"}, "method": {"name": "r²SCAN", "program": "dft", "known_error": "In our tests its isomer shifts missed 27 measured ones by 0.12 mm/s on average, and its splittings were typically a quarter off, and too large for tin(II)."}, "notes": ["The parameters are for atoms at rest. Velocities are for the γ ray of 23.87 keV. The splitting has the sign of eQVzz, for the excited level's tabulated quadrupole moment Q of −132 mb (Stone, IAEA, INDC(NDS)-0833, 2021).", "The isomer shift is against CaSnO₃ or SnO₂, from the density at the nucleus by a straight line that is fitted to the measured shifts of 27 sites. How well it ranks similar crystals hasn't been tested.", "Spin–orbit coupling is left out, which can move the gradients at and beside Sn. In our tests it moved some heavy elements' by next to nothing, and Bi's in Bi₂Se₃ by over half.", "Where the asymmetry is near 1, the signs and Vzz's axis say little."], "values": {"sites": {"Sn": {"isomer_shift_mm_per_s": 1.26, "quadrupole_splitting_mm_per_s": -0.27, "Vzz_1e21_V_per_m2": 2.95, "asymmetry": 0.81, "Vzz_axis": "along b"}}}, "structure": {"cell": {"a": 4.02, "b": 6.647, "c": 12.116}, "sites": [["Rh", "4g", 0, 0.3008, 0], ["Rh", "4i", 0, 0, 0.1485], ["Rh", "8l", 0, 0.221, 0.3334], ["Sn", "2b", 0, 0.5, 0.5], ["Ge", "4j", 0.5, 0, 0.3144]], "relaxed_in": "r²SCAN", "starting_structure": "a calculated one from the Alexandria database"}, "ground_state": {"method": "r²SCAN", "program": "dft", "energy_above_hull_meV_per_atom": 89, "magnetic_order": "none"}, "notes_on_the_results": {"notes": ["By Löwdin's projections, Sn's valence shell holds 1.28 s and 2.67 p electrons, of which the p orbital along the axis of Vzz holds 0.91 electrons, and the two across it 0.88 each on average. These counts move charge from anions to cations, so they compare only between sites with like neighbours, and to about 0.03 electron. In our tests an imbalance of under 0.2 electron followed the gradient poorly. In a few test crystals an s electron was worth about +3.6 mm/s of shift, and a p electron −0.4."]}, "run_times": {"this_property": ["r²SCAN single point with electric field gradients (11 atoms, 1,152 k-points): 20 s on 16 vCPUs (Intel Xeon).", "r²SCAN single point with electric field gradients (11 atoms, 540 k-points): 51 s on 4 vCPUs (Intel Xeon).", "r²SCAN single point (11 atoms, 540 k-points): 58 s on 4 vCPUs (Intel Xeon).", "Together these used 13 vCPU-minutes."]}}